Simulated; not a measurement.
{"molecule": "SiH(OH)3", "what": "How trihydroxysilane ionises, takes up an electron and breaks into ions, in the gas", "formula": "H4O3Si", "ligands": {"OH": "hydroxo"}, "about": "Each species is calculated as one molecule in vacuum, in its lowest form found. Molecules are chosen to fill series, and some have never been made.", "series": ["The ions of MH(OH)3, in the gas", "The ions of Si(OH)3X, in the gas", "The ions of SiHX3, in the gas", "The ions of SiH₄₋ₙ(OH)ₙ, in the gas", "The ions of SiH(OH)ₙ, in the gas", "Ions by the loss of H from MH(OH)3, in the gas", "Ions by the loss of X from Si(OH)3X, in the gas", "Ions by the loss of H from SiHX3, in the gas", "Ions by the loss of H from SiH₄₋ₙ(OH)ₙ, in the gas", "Ions by the loss of H from SiH(OH)ₙ, in the gas", "Ions by the loss of OH from MH(OH)3, in the gas", "Ions by the loss of OH from Si(OH)3X, in the gas", "Ions by the loss of X from SiHX3, in the gas", "Ions by the loss of OH from SiH₄₋ₙ(OH)ₙ, in the gas", "Ions by the loss of OH from SiH(OH)ₙ, in the gas"], "method": {"program": "PySCF 2.15.1, with density fitting. Our own code converges most of its orbitals, by direct minimisation, moves the atoms, and does some of its sums in a faster order.", "structures": "Relaxed in ωB97X-D3(BJ) and def2-TZVP (def2-SVP on C and H past 12 atoms), with core potentials beyond Kr, and with diffuse s and p functions for an anion. Differences of its forces gave the harmonic vibrations. Hirshfeld's charges and spins rest on spherical, spin-restricted Hartree–Fock atoms in their ground configurations, with fractional fillings.", "search": "A neutral's shapes, conformers and spins were searched with the learned potential OrbMol-v2, and then with DFT. Each ion was relaxed in its likely spins, first in def2-SVP, from the neutral's structure, from forms that the potential proposed and, with up to 8 atoms, from stretched and bent ones. It's the lowest form that any start reached, even if its bonds changed. Other isomers weren't searched for, and may lie lower. For SiH(OH)3⁺, a low form with other bonds that the search had passed over was then tried in ωB97M-V. Whatever its spin, such a further form is given only if, with the shared terms, it's over 0.05 eV below the first in ωB97M-V, and below it in another functional too.", "energies": "Differences of single points on those structures, with all electrons and scalar relativity (X2C), in x2c-TZVPPall with diffuse s, p and d functions (on H, x2c-TZVPall with a diffuse s). Each electronic state is the lowest found in ωB97X-D3(BJ), and the other methods start from it. Open shells are unrestricted, and so is a singlet where that was found to lower it. The main method is ωB97M-V, whose VV10 term is added after convergence, and B2GP-PLYP is a double hybrid. Each species has the spin that is lowest in ωB97M-V, unless all three other functionals put another lower. PBE0, and r²SCAN more so, tend to spread a hole or an extra electron too widely, which makes such ions too stable. An anion counts only if it holds its electron, in ωB97M-V and at its own structure, since the energy of one that doesn't depends on the basis.", "CCSD(T)": "On BHandHLYP's determinant of the same state, in x2c-QZVPPall with diffuse s to f functions (on H, x2c-TZVPPall with diffuse s and p). The empty orbitals are cut to the natural ones with fillings over about 10⁻⁴, and MP2 adds the rest. The valence is correlated, with the outer core of groups 1 to 12 and the filled d shell of groups 13 and 14. It isn't extrapolated to a complete basis.", "shared_terms": "Every method's value includes the same spin–orbit shift, from two-component X2C with Boettger's screening, in a split-valence basis, with 30% exact and 70% non-collinear Slater exchange, whose spin part is scaled where a transition metal's spin would otherwise change. In tests that scaling itself lowered a state by up to 0.14 eV (2% of an ionisation energy), and which states had it isn't recorded. The shift can also miss much of a degenerate level's lowering, which matters most in small radicals of heavy metals. Adiabatic values and thresholds are for 0 K, with the same unscaled zero-point energies. Vertical ones have none. An affinity is positive where the anion lies below the neutral.", "neutrals_whose_search_was_refined_in_PBE0-D3(BJ)_in_dft": ["Si(OH)3", "OH"]}, "checks_against_measurements": ["On 58 measured vertical ionisation energies of main-group molecules (all closed-shell, and mostly halides, hydrides and organics), ωB97M-V is off by a mean of 0.14 eV (1.3%), which passes the limit of 3% that was set beforehand, as do its trends. It had no case like this one, so this counts as unchecked.", "On 34 measured adiabatic ionisation energies of main-group molecules (mostly small hydrides, halides and alkyls, and none of Ga, In, Sn or Zn), ωB97M-V is off by a mean of 0.16 eV (1.6%), which passes the limit of 3% that was set beforehand, as do its trends. It had no case like this one, so this counts as unchecked.", "On 16 measured thresholds of dissociative ionisation (of halomethanes, three hydrides and three carbonyls), ωB97M-V is off by a mean of 0.25 eV (2.1%), which passes the limit of 3% that was set beforehand, as do its trends. It had no case like this one, so this counts as unchecked.", "Vertical affinities and the other thresholds have no check of their own."], "check_of_the_search": "120 of these molecules, of up to 25 atoms, were drawn at random and calculated again from other starts, with twice the search. Of 63 main-group ones, 59 kept their ionisation energies and adiabatic affinity within 0.05 eV (about 0.5% of an ionisation energy), and in 1 a value changed by over 0.2 eV or only one search found the ion. Of 57 with a transition metal, 54 kept their ionisation energies and adiabatic affinity within 0.05 eV (about 0.5% of an ionisation energy), and in none a value changed by over 0.2 eV or only one search found the ion.", "check_in_a_second_code": "Psi4 1.11 repeated ωB97M-V's single points for 56 small molecules drawn at random, from its own first guess and with no search for the electronic state. Of 99 adiabatic ionisation energies and affinities, 88 agree within 0.02 eV (about 0.2% of an ionisation energy, or 1% of an affinity), and 9 differ by over 0.1 eV. In 8 of those Psi4's total energies are the higher, as they would be if it stopped in a higher state. The median difference is 0.3 meV. ", "doubts": ["Some of these results are doubtful; see the notes after them."], "ionisation": {"vertical_ionisation_energy": {"eV": {"ωB97M-V": 11.76, "PBE0-D3(BJ)": 11.42, "r²SCAN-D4": 11.07, "B2GP-PLYP-D3(BJ)": 11.9, "CCSD(T)": 12.11}, "agreement": "They agree on its sign, and span 1.04 eV (9% of ωB97M-V's).", "of_which_eV": {"spin–orbit": 0.0}}, "adiabatic_ionisation_energy": {"eV": {"ωB97M-V": 10.63, "PBE0-D3(BJ)": 10.43, "r²SCAN-D4": 10.33, "B2GP-PLYP-D3(BJ)": 10.55, "CCSD(T)": 10.71}, "agreement": "They agree on its sign, and span 0.38 eV (4% of ωB97M-V's).", "of_which_eV": {"zero-point": -0.15, "spin–orbit": 0.0}}, "the_ion's_relaxation_from_the_neutral's_structure_in_ωB97M-V_eV": -0.98, "the_orbital_that_is_emptied_in_ωB97M-V": {"percent_on": {"O 2p": 72, "H 1s": 22}, "rms_radius_Å": 1.8, "without_that_electron_it_is_a": "doublet"}}, "attachment": {"notes": ["At the neutral's structure, SiH(OH)3⁻ isn't bound in these calculations, so no vertical affinity is given.", "No form of SiH(OH)3⁻ was found that holds its electron and lies less than 1 eV above SiH(OH)3, in ωB97X-D3(BJ) and without zero-point energy."]}, "breaking": {"a_threshold_is": "The least energy that an electron has to bring, for two parts at rest in their lowest forms. An ion can appear later than that, since no barrier or rate of breaking is calculated, and attachment happens only at the molecule's resonances, which aren't calculated either. A negative threshold means that the step gives out energy. To break a bond into neutrals or an ion pair, an electron usually has to excite the molecule first, which can take several eV more than the energy given. Only the breaks that are listed were calculated, and another, such as one within a ligand or the loss of H2 or HX, may need less.", "breaks": [{"parts": [{"species": "Si(OH)3", "name": "trihydroxosilicon", "spins": {"Si(OH)3": "doublet", "Si(OH)3⁺": "singlet", "Si(OH)3⁻": "singlet"}, "in_ωB97M-V_eV": {"adiabatic ionisation energy": 6.6, "adiabatic electron affinity": 1.44}}, {"species": "H", "name": "hydrogen atom", "spins": {"H": "doublet", "H⁺": "singlet", "H⁻": "singlet"}, "in_ωB97M-V_eV": {"adiabatic ionisation energy": 13.45, "adiabatic electron affinity": 0.76}}], "thresholds": [{"bond dissociation energy at 0 K": "SiH(OH)3 → Si(OH)3 + H", "eV": {"ωB97M-V": 4.15, "PBE0-D3(BJ)": 3.9, "r²SCAN-D4": 3.89, "B2GP-PLYP-D3(BJ)": 4.04, "CCSD(T)": 4.15}, "agreement": "They agree on its sign, and span 0.26 eV (6% of ωB97M-V's).", "of_which_eV": {"zero-point": -0.27, "spin–orbit": 0.0}}, {"dissociative ionisation": "e⁻ + SiH(OH)3 → Si(OH)3⁺ + H + 2 e⁻", "eV": {"ωB97M-V": 10.75, "PBE0-D3(BJ)": 10.71, "r²SCAN-D4": 10.74, "B2GP-PLYP-D3(BJ)": 10.72, "CCSD(T)": 10.85}, "agreement": "They agree on its sign, and span 0.14 eV (1% of ωB97M-V's).", "of_which_eV": {"zero-point": -0.23, "spin–orbit": 0.0}, "dissociation_energy_of_SiH(OH)3⁺_into_these_in_ωB97M-V_eV": 0.12}, {"dissociative ionisation": "e⁻ + SiH(OH)3 → Si(OH)3 + H⁺ + 2 e⁻", "eV": {"ωB97M-V": 17.61, "PBE0-D3(BJ)": 17.54, "r²SCAN-D4": 17.49, "B2GP-PLYP-D3(BJ)": 17.62, "CCSD(T)": 17.75}, "agreement": "They agree on its sign, and span 0.26 eV (1% of ωB97M-V's).", "of_which_eV": {"zero-point": -0.27, "spin–orbit": 0.0}, "dissociation_energy_of_SiH(OH)3⁺_into_these_in_ωB97M-V_eV": 6.98}, {"dissociative attachment": "e⁻ + SiH(OH)3 → Si(OH)3⁻ + H", "eV": {"ωB97M-V": 2.71, "PBE0-D3(BJ)": 2.7, "r²SCAN-D4": 2.79, "B2GP-PLYP-D3(BJ)": 2.8, "CCSD(T)": 2.79}, "agreement": "They agree on its sign, and span 0.10 eV (4% of ωB97M-V's).", "of_which_eV": {"zero-point": -0.3, "spin–orbit": 0.0}}, {"dissociative attachment": "e⁻ + SiH(OH)3 → Si(OH)3 + H⁻", "eV": {"ωB97M-V": 3.39, "PBE0-D3(BJ)": 3.32, "r²SCAN-D4": 3.21, "B2GP-PLYP-D3(BJ)": 3.53, "CCSD(T)": 3.43}, "agreement": "They agree on its sign, and span 0.32 eV (9% of ωB97M-V's).", "of_which_eV": {"zero-point": -0.27, "spin–orbit": 0.0}}, {"ion pair": "e⁻ + SiH(OH)3 → Si(OH)3⁺ + H⁻ + e⁻", "eV": {"ωB97M-V": 9.99, "PBE0-D3(BJ)": 10.13, "r²SCAN-D4": 10.06, "B2GP-PLYP-D3(BJ)": 10.21, "CCSD(T)": 10.13}, "agreement": "They agree on its sign, and span 0.22 eV (2% of ωB97M-V's).", "of_which_eV": {"zero-point": -0.23, "spin–orbit": 0.0}}]}, {"parts": [{"species": "SiH(OH)2", "name": "hydridodihydroxosilicon", "spins": {"SiH(OH)2": "doublet", "SiH(OH)2⁺": "singlet", "SiH(OH)2⁻": "singlet"}, "in_ωB97M-V_eV": {"adiabatic ionisation energy": 6.71, "adiabatic electron affinity": 1.21}}, {"species": "OH", "name": "hydroxyl radical", "spins": {"OH": "doublet", "OH⁺": "triplet", "OH⁻": "singlet"}, "in_ωB97M-V_eV": {"adiabatic ionisation energy": 12.98, "adiabatic electron affinity": 1.7}}], "thresholds": [{"bond dissociation energy at 0 K": "SiH(OH)3 → SiH(OH)2 + OH", "eV": {"ωB97M-V": 5.82, "PBE0-D3(BJ)": 5.54, "r²SCAN-D4": 5.54, "B2GP-PLYP-D3(BJ)": 5.74, "CCSD(T)": 5.84}, "agreement": "They agree on its sign, and span 0.30 eV (5% of ωB97M-V's).", "of_which_eV": {"zero-point": -0.21, "spin–orbit": 0.0}}, {"dissociative ionisation": "e⁻ + SiH(OH)3 → SiH(OH)2⁺ + OH + 2 e⁻", "eV": {"ωB97M-V": 12.53, "PBE0-D3(BJ)": 12.49, "r²SCAN-D4": 12.52, "B2GP-PLYP-D3(BJ)": 12.53, "CCSD(T)": 12.66}, "agreement": "They agree on its sign, and span 0.17 eV (1% of ωB97M-V's).", "of_which_eV": {"zero-point": -0.18, "spin–orbit": 0.0}, "dissociation_energy_of_SiH(OH)3⁺_into_these_in_ωB97M-V_eV": 1.9}, {"dissociative ionisation": "e⁻ + SiH(OH)3 → SiH(OH)2 + OH⁺ + 2 e⁻", "eV": {"ωB97M-V": 18.79, "PBE0-D3(BJ)": 18.5, "r²SCAN-D4": 18.53, "B2GP-PLYP-D3(BJ)": 18.67, "CCSD(T)": 18.76}, "agreement": "They agree on its sign, and span 0.29 eV (2% of ωB97M-V's).", "of_which_eV": {"zero-point": -0.25, "spin–orbit": 0.0}, "dissociation_energy_of_SiH(OH)3⁺_into_these_in_ωB97M-V_eV": 8.16}, {"dissociative attachment": "e⁻ + SiH(OH)3 → SiH(OH)2⁻ + OH", "eV": {"ωB97M-V": 4.61, "PBE0-D3(BJ)": 4.54, "r²SCAN-D4": 4.62, "B2GP-PLYP-D3(BJ)": 4.73, "CCSD(T)": 4.7}, "agreement": "They agree on its sign, and span 0.19 eV (4% of ωB97M-V's).", "of_which_eV": {"zero-point": -0.23, "spin–orbit": 0.0}}, {"dissociative attachment": "e⁻ + SiH(OH)3 → SiH(OH)2 + OH⁻", "eV": {"ωB97M-V": 4.11, "PBE0-D3(BJ)": 3.96, "r²SCAN-D4": 3.92, "B2GP-PLYP-D3(BJ)": 4.0, "CCSD(T)": 4.06}, "agreement": "They agree on its sign, and span 0.19 eV (5% of ωB97M-V's).", "of_which_eV": {"zero-point": -0.21, "spin–orbit": 0.0}}, {"ion pair": "e⁻ + SiH(OH)3 → SiH(OH)2⁺ + OH⁻ + e⁻", "eV": {"ωB97M-V": 10.82, "PBE0-D3(BJ)": 10.91, "r²SCAN-D4": 10.91, "B2GP-PLYP-D3(BJ)": 10.8, "CCSD(T)": 10.88}, "agreement": "They agree on its sign, and span 0.11 eV (1% of ωB97M-V's).", "of_which_eV": {"zero-point": -0.17, "spin–orbit": 0.0}}]}], "notes": ["In ωB97M-V the lowest dissociative ionisation here is e⁻ + SiH(OH)3 → Si(OH)3⁺ + H + 2 e⁻, at 10.75 eV. It's the lowest in the other methods too.", "In ωB97M-V the lowest dissociative attachment here is e⁻ + SiH(OH)3 → Si(OH)3⁻ + H, at 2.71 eV. It's the lowest in the other methods too."]}, "structures": [{"species": "SiH(OH)3", "spin": "singlet", "starts_relaxed": {"by the learned potential": 32, "by DFT": 4}, "in_ωB97X-D3(BJ)": {"parts": [{"part": "Si", "count": 1, "Hirshfeld_charge_e": 0.51}, {"part": "H", "count": 1, "distances_Å": {"Si–H": 1.473}, "Hirshfeld_charge_e": -0.08}, {"part": "OH", "count": 3, "distances_Å": {"Si–O": 1.637}, "Hirshfeld_charge_e": -0.14}], "angles_degrees": {"H–Si–O": [105, 111, 113], "O–Si–O": [105, 109, 114]}, "zero_point_energy_eV": 1.414, "harmonic_wavenumbers_cm⁻¹": "177 236 246 321 370 399 772 788 821 848 864 916 973 994 2300 3920 3930 3932", "atoms_Å": "Si 0.000 0.000 0.000; H 0.586 -1.011 -0.897; O 1.064 0.594 1.094; H 1.481 1.430 0.879; O -0.508 1.312 -0.855; H -1.095 1.166 -1.599; O -1.196 -0.790 0.786; H -1.576 -0.367 1.559"}}, {"species": "SiH(OH)3⁺", "spin": "doublet", "⟨S²⟩_in_ωB97M-V": 0.75, "starts_relaxed": {"by the learned potential": 32, "by DFT": 8}, "in_ωB97X-D3(BJ)": {"parts": [{"part": "Si", "count": 1, "Hirshfeld_charge_e": 0.76, "Hirshfeld_spin": 0.17}, {"part": "H", "count": 1, "distances_Å": {"Si–H": 1.963}, "Hirshfeld_charge_e": 0.2, "Hirshfeld_spin": 0.65}, {"part": "OH", "count": 3, "distances_Å": {"Si–O": 1.577}, "Hirshfeld_charge_e": 0.01, "Hirshfeld_spin": 0.06}], "angles_degrees": {"H–Si–O": [95], "O–Si–O": [119]}, "zero_point_energy_eV": 1.264, "harmonic_wavenumbers_cm⁻¹": "277 278 318 320 349 363 402 404 709 712 713 762 904 1158 1159 3849 3850 3860", "atoms_Å": "Si 0.000 0.000 0.000; H 0.853 -1.489 -0.954; O 1.253 0.308 0.907; H 1.973 0.921 0.711; O -0.242 0.858 -1.301; H -1.025 0.849 -1.864; O -1.181 -0.867 0.583; H -1.197 -1.331 1.429"}}], "notes_on_the_results": {"doubts": ["ωB97M-V is 0.36 eV from CCSD(T) for the vertical ionisation energy, so the main value is unsure."]}, "run_times": ["search over shapes, conformers and spins, with the learned potential OrbMol-v2, 2 runs (6 to 8 atoms): 22 to 29 s each on 4 vCPUs (AMD EPYC, Intel Xeon).", "ωB97X-D3(BJ) relaxations of a neutral species, with its vibrations, and its single points in four functionals and with spin–orbit coupling, and its ions at that structure, its Hartree–Fock orbitals and its dipole in small fields, in PySCF, 5 runs (1 to 8 atoms): 6 to 270 s each on 4 vCPUs (AMD EPYC, Intel Xeon).", "CCSD(T) in a quadruple-zeta basis, in PySCF, 5 runs (7 to 8 atoms): 31 to 303 s each on 8 vCPUs (AMD EPYC, Intel Xeon).", "search over the ions' shapes, conformers and spins, with the learned potential OrbMol-v2, 3 runs (6 to 8 atoms): 32 to 38 s each on 4 vCPUs (AMD EPYC).", "ωB97X-D3(BJ) relaxations of a cation, with its vibrations, and its single points in four functionals and with spin–orbit coupling, in PySCF, 5 runs (1 to 8 atoms): 4 to 505 s each on 4 vCPUs (AMD EPYC).", "ωB97X-D3(BJ) relaxations of an anion, in PySCF (8 atoms): 611 s on 4 vCPUs (Intel Xeon).", "ωB97X-D3(BJ) relaxations of a cation, with a single point in ωB97M-V, in PySCF (8 atoms): 37 s on 4 vCPUs (AMD EPYC).", "ωB97X-D3(BJ) relaxations of an anion, with its vibrations, and its single points in four functionals and with spin–orbit coupling, in PySCF, 4 runs (1 to 7 atoms): 4 to 380 s each on 4 vCPUs (AMD EPYC).", "CCSD(T) in a quadruple-zeta basis, in PySCF, 9 runs (1 to 6 atoms): 4 to 152 s each on 4 vCPUs (AMD EPYC)."]}